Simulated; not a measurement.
{"formula": "In2O3", "space_group": "Pbca", "property": "surface energy and band edges", "of": {"face": "(0 0 1)", "termination": "O, with In at 0.32 Å and O at 1.23 Å beneath it as cut"}, "method": {"name": "r²SCAN on a slab, with HSE06 for the band edges that are marked so", "program": "dft", "known_error": "In our tests on ten faces, ionisation energies were on average 0.4 eV off in HSE06 and 0.8 in r²SCAN, and up to 1.1 and 1.7 too low (MgO), and seven faces' affinities 0.3 and 0.4 eV off on average, and up to 0.9 and 1.2; the surface energy is untested."}, "notes": ["The band edges are the crystal's own, and leave out the face's states in the gap.", "The cut breaks 12.7 In–O (2.15 Å) bonds per nm², for the two new faces together.", "The slab is bare and stoichiometric. A learned potential (PET-OMat) chose its cut and starting positions, from which r²SCAN relaxed it, with its middle held. A reconstruction may have been missed.", "The remaining notes are on the crystal's structure and ground state.", "A real form can lie above another if it is made at high pressure or temperature. DFT can also misrank two forms, as r²SCAN puts rutile above anatase, and hcp Co above bcc.", "The gap of an oxide of Zn, Cd, In or tetravalent Sn in r²SCAN is often half the real one."], "caution": "The crystal's structure or ground state is in some doubt; see the notes after the results.", "structure": {"cell": {"a": 5.515, "b": 5.701, "c": 15.948}, "sites": [["In", "8c", 0.0001, 0.2026, 0.0707], ["In", "8c", 0.0025, 0.2432, 0.8182], ["O", "8c", 0.141, 0.1218, 0.2018], ["O", "8c", 0.1468, 0.6588, 0.5523], ["O", "8c", 0.2058, 0.5246, 0.8753]], "relaxed_in": "r²SCAN", "starting_structure": "a calculated one from the Materials Project", "slab": {"atoms": 80, "thickness_A": 31.9, "surface_cell": {"a": 5.51, "b": 5.7, "gamma": 90.0}}}, "values": {"surface_energy_J_per_m2": 1.29, "ionisation_energy_eV": 6.49, "electron_affinity_eV": 4.79, "ionisation_energy_hse06_eV": 7.12, "electron_affinity_hse06_eV": 4.51, "gap_at_face_eV": 1.36, "filled_surface_states_above_valence_top_eV": 0.34, "tensile_surface_stress_averaged_over_directions_N_per_m": 0.0, "outer_atoms_move_out_from_slab_middle_A": {"O": -0.04}}, "measured": ["Measured on In2O3 (Ia-3): electron affinity 4.5 eV.", "Measured on In2O3 (Ia-3): electron affinity 4.3 eV.", "Measured on In2O3 (Ia-3): ionisation energy 8.15 eV."], "ground_state": {"method": "r²SCAN", "program": "dft", "energy_above_hull_meV_per_atom": 32, "magnetic_order": "none"}, "notes_on_the_results": {"notes": ["Another cut of this face gives 1.29 J/m².", "The remaining notes are on the crystal's structure and ground state.", "The crystal lies 32 meV per atom above another structure of this formula, a measured one (COD 2310009) in space group Ia-3."]}, "run_times": {"this_property": ["The learned potential PET-OMat, first guess at the structure, which DFT may not use (40 atoms): 8 s on 4 vCPUs (AMD EPYC).", "The learned potential PET-OMat, screening and relaxations of candidate slabs, 4 runs: from 2.0 min (at most 128 atoms, 1 face) to 6.8 min (at most 128 atoms, 12 faces) on 16 vCPUs (AMD EPYC), summing to 17 min.", "r²SCAN relaxation in a fixed cell, 8 runs (cell with vacuum): from 7 s (40 atoms, 9 k-points, 4 steps) to 2.3 min (120 atoms, 8 k-points, 5 steps) on 16 vCPUs, summing to 5.4 min.", "r²SCAN single point, 5 runs (40 atoms): from 27 s (9 k-points, cell with vacuum) to 69 s (16 k-points, cell with vacuum) on 4 vCPUs (Intel Xeon), summing to 3.8 min.", "r²SCAN single point, 10 runs: from 7 s (40 atoms, 16 k-points, cell with vacuum) to 81 s (120 atoms, 12 k-points, cell with vacuum) on 16 vCPUs, summing to 5.0 min.", "r²SCAN single point with band energies, 4 runs (cell with vacuum): from 45 s (80 atoms, 16 k-points, bands at 28 k-points) to 4.2 min (120 atoms, 8 k-points, bands at 22 k-points) on 16 vCPUs, summing to 9.0 min.", "r²SCAN single point with band energies (40 atoms, 18 k-points, bands at 1 k-point): 24 s on 4 vCPUs (Intel Xeon).", "HSE06 single point with band energies (40 atoms, 18 k-points, bands at 3 k-points): 29 s on 16 vCPUs (AMD EPYC).", "HSE06 single point, 4 runs (cell with vacuum): from 20 s (40 atoms, 9 k-points) to 3.9 min (80 atoms, 6 k-points) on 16 vCPUs, summing to 6.1 min.", "Together these used 12 vCPU-hours.", "These runs were for 4 cuts of its faces together."]}}